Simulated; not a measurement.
{"formula": "NiIrF6", "space_group": "P-31c", "property": "surface energy and band edges", "of": {"face": "(0 0 0 1)", "termination": "half a plane of Ni, with 3 F at 1.15 Å beneath it as cut"}, "method": {"name": "r²SCAN on a slab, with HSE06 for the band edges that are marked so", "program": "dft", "known_error": "Magnets with a gap are untested, and on ten faces of other crystals ionisation energies were on average 0.8 eV too low in r²SCAN and 0.4 eV off in HSE06, and up to 1.7 and 1.1 too low."}, "notes": ["The slab was started in the crystal's magnetic order, and no other was tried at the face.", "The band edges are the crystal's own, and leave out the face's states in the gap.", "The moments are sizes, for each element's outermost atoms, however deep those lie. Each is within a sphere whose radius is about 0.4 of its atom's shortest bond, so a change in that bond at the face changes the value by that alone.", "The cut leaves half of one plane on each side, and a face that ends in a whole plane can have very different values.", "The cut breaks 14.7 Ni–F (1.99 Å) bonds per nm², for the two new faces together.", "The slab's atoms weren't shaken in DFT, so any distortion that orders the orbitals at the face may have been missed. In our tests with a U on six faces whose ions have a choice of orbitals, shaking lowered two surface energies, by 12 and 23%.", "Spin–orbit coupling is left out, which can narrow the gap, and move a band edge by tenths of an eV if that has Ir character.", "The slab is bare and stoichiometric. A learned potential (PET-OMat) chose its cut and starting positions, from which r²SCAN relaxed it, with its middle held. A reconstruction may have been missed.", "The remaining notes are on the crystal's structure and ground state.", "r²SCAN can choose the wrong magnetic order, or give one to a crystal that really has none."], "caution": "Some of these results are doubtful; see the notes after them.", "structure": {"cell": {"a": 4.863, "c": 9.175}, "sites": [["Ni", "2c", "1/3", "2/3", 0.25], ["Ir", "2b", 0, 0, 0], ["F", "12i", 0.0058, 0.3274, 0.1247]], "relaxed_in": "r²SCAN", "starting_structure": "a calculated one from the Alexandria database", "slab": {"atoms": 96, "thickness_A": 27.5, "surface_cell": {"a": 4.86, "b": 8.42, "gamma": 90.0}}}, "values": {"surface_energy_J_per_m2": 0.67, "ionisation_energy_eV": 8.02, "electron_affinity_eV": 7.58, "ionisation_energy_hse06_eV": 10.31, "electron_affinity_hse06_eV": 8.28, "gap_at_face_eV": 0.26, "filled_surface_states_above_valence_top_eV": 0.18, "tensile_surface_stress_averaged_over_directions_N_per_m": -2.0, "outer_atoms_move_out_from_slab_middle_A": {"Ni": -2.1}, "moment_within_spheres_of_topmost_atoms_μB": {"Ni": 1.69, "Ir": 0.48}, "their_moment_within_spheres_in_the_crystal_μB": {"Ni": 1.73, "Ir": 0.53}}, "ground_state": {"method": "r²SCAN", "program": "dft", "energy_above_hull_meV_per_atom": 10, "magnetic_order": "ferromagnetic"}, "notes_on_the_results": {"notes": ["Those differ slightly, which adds to the error of any difference between the runs, and can by itself fail a check.", "Relaxing forms new Ni–F bonds of 2.04 Å in place of severed ones.", "It moves Ni atoms by up to 2.1 Å, so the values are of a face that has rearranged, and may no longer end as it was cut.", "HSE06 changes the step in potential across the face by 1.1 eV, far more than usual, so its band edges are less sure.", "In r²SCAN+U (U = 2.4 eV on Ni) the crystal has a gap of 0.47 eV. Here it's relaxed and cut without the U, which our slabs keep only for closed shells, or for magnets with a clear gap. The slab's d or f electrons may still have settled in other orbitals than the crystal's, which isn't checked directly.", "Another cut of this face gives 0.8 J/m², as the mean of its two sides.", "The remaining notes are on the crystal's structure and ground state.", "The crystal lies 10 meV per atom above another structure of this formula, one built by analogy with a form of NiRhF₆, in space group R-3.", "Without a U, the gap in r²SCAN of a compound with moments on an open d shell can be several times too narrow.", "The ground state leaves out spin–orbit coupling, which is strong on Ir, and can change or remove the moments, and with them the order and any gap.", "A further run with spin–orbit coupling ended with markedly other moments than the ground state's, which may or may not be the coupling's doing."]}, "run_times": {"this_property": ["The learned potential PET-OMat, first guess at the structure, which DFT may not use (16 atoms): 10 s on 4 vCPUs (Intel Xeon).", "The learned potential PET-OMat, screening and relaxations of candidate slabs, 4 runs: from 77 s (at most 96 atoms, 1 face) to 4.1 min (at most 96 atoms, 12 faces) on 16 vCPUs, summing to 9.8 min.", "r²SCAN relaxation in a fixed cell, 10 runs (spin-polarised, cell with vacuum): from 52 s (32 atoms, 64 k-points, 4 steps) to 13 min (96 atoms, 40 k-points, 3 steps) on 16 vCPUs (Intel Xeon), summing to 40 min.", "r²SCAN single point, 16 runs (spin-polarised): from 27 s (48 atoms, 8 k-points, cell with vacuum) to 13 min (96 atoms, 60 k-points, cell with vacuum) on 16 vCPUs, summing to 56 min.", "r²SCAN single point, 2 runs (16 atoms, spin-polarised): 12 s (144 k-points) and 42 s (192 k-points) on 4 vCPUs (AMD EPYC).", "r²SCAN single point with band energies, 3 runs (bands at 22 k-points, spin-polarised, cell with vacuum): from 2.8 min (80 atoms, 24 k-points) to 13 min (96 atoms, 84 k-points) on 16 vCPUs, summing to 29 min.", "r²SCAN single point with band energies, 2 runs (16 atoms, bands at 1 k-point, spin-polarised): 7 s (48 k-points) and 13 s (144 k-points) on 4 vCPUs (AMD EPYC).", "HSE06 single point with band energies (16 atoms, 48 k-points, bands at 3 k-points, spin-polarised): 51 s on 16 vCPUs (Intel Xeon).", "HSE06 single point, 4 runs (spin-polarised, cell with vacuum): from 12 min (32 atoms, 25 k-points) to 27 min (64 atoms, 15 k-points) on 16 vCPUs (Intel Xeon), summing to 66 min.", "r²SCAN single point (48 atoms, 36 k-points, spin-polarised, cell with vacuum): 13 min on 16 vCPUs (Intel Xeon).", "r²SCAN relaxation in a fixed cell (32 atoms, 25 k-points, spin-polarised, cell with vacuum, 5 steps): 6.6 min on 16 vCPUs (Intel Xeon).", "Together these used 59 vCPU-hours.", "These runs were for 4 cuts of its faces together."]}}